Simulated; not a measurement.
{"formula": "ZnCr2S4", "space_group": "Fd-3m", "property": "the elastic constants, and the bulk, shear and Young's moduli", "method": {"name": "small strains, starting from the crystal as relaxed in BLYP", "program": "our DFT code", "run_in": "BLYP", "as_run": ["Our DFT code strained the relaxed crystal, in BLYP."], "in_general": "The cell is strained slightly along each independent direction, its atoms are relaxed, and the elastic constants are read from the stresses, in the ground state's own method and magnetic order. The moduli are Hill's means for a dense polycrystal at 0 K. They say how a perfect crystal gives at first, and nothing of when it yields or breaks. Our DFT code, VASP or ABINIT gives the forces and stresses, and our own scripts fit the constants to them. Outside our DFT code they also relax the atoms, and they correct VASP's stress for its cutoff."}, "notes": ["Our DFT code strained the relaxed crystal, in BLYP."], "structure": {"origin_choice": 2, "cell": {"a": 10.204}, "sites": [["Zn", "8a", 0.125, 0.125, 0.125], ["Cr", "16d", 0.5, 0.5, 0.5], ["S", "32e", 0.2605, 0.2605, 0.2605]], "relaxed_in": "BLYP", "starting_structure": "a measured one from the Crystallography Open Database"}, "values": {"bulk_modulus_in_GPa": 76, "shear_modulus_in_GPa": 41, "Young's_modulus_in_GPa": 104}, "notes_on_the_results": {"notes": ["Elastic constants in GPa (atoms relaxed under strains of about 1%, averaged over magnetic domains): C₁₁ = 121, C₁₂ = 53.9, C₄₄ = 46.2.", "A polycrystal, by Hill's mean: bulk modulus 76.3 GPa, shear modulus 40.6 GPa, Young's modulus 104 GPa, Poisson's ratio 0.27."]}, "run_times": {"this_calculation": ["Our DFT code, BLYP relaxation in a fixed cell for the elastic constants, 5 runs (28 atoms, 36 k-points, spin-polarised): from 26 s (2 steps) to 2.5 min (5 steps) on 16 vCPUs, summing to 6.9 min."]}}